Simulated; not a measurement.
{"step": "HCl* + O* → OH* + Cl*", "face": "Cu(111)", "about": "Part of a network of reactions for the thermal atomic layer deposition of Cu on itself. The slab was cut from the crystal at rev-vdW-DF2's lattice (a = 3.608 Å), and is 6.2 Å thick, with its lowest 50% of atoms held. In rev-vdW-DF2's tests of this slab with Cl, CO and an adatom, a finer k-mesh than the energies' moved an energy of adsorption by up to 0.02 eV (1.4%), a wider cell (where the site was the same) by 0.03 eV (2.2%), and more held layers by 0.04 eV (3.0%), where the percentages are of those energies' mean size.", "method": "Plane-wave PAW DFT in our DFT code. rev-vdW-DF2 made the structures and vibrations, from starts that learned potentials proposed, and r²SCAN+rVV10, optB88-vdW and RPBE are single points on those structures. optB88-vdW is close kin to rev-vdW-DF2, so their agreement shows little, and RPBE has no dispersion, so it binds large fragments too weakly. A star marks what is adsorbed. Each fragment is alone in its cell on a clean face, where a film that grows is crowded and rough. Energies are electronic, with no zero-point energy unless they say so. The slab is Cu64, with its lowest 32 atoms held, in a cell of 0.90 nm² by 22.5 Å, with a dipole correction. Its k-mesh is 2×2 shifted for structures and 4×4 shifted for energies, which are extrapolated from a Gaussian smearing of 0.2 eV. Each energy had a search for lower electronic states. rev-vdW-DF2's also tested for a magnet, and the other methods have spin only where it found one. Wavenumbers are with the slab held still, so by the reduced mass the stretch of a bond to one of its atoms is too low, by up to about half where that atom is much the lighter. Reactants and products are each at their lowest found, and apart, from runs that aren't among those timed here. Atoms count as bonded within 1.22 times the sum of their covalent radii plus 0.1 Å, and hollows of different stacking aren't told apart.", "search": "The learned potential PET-MAD began 18 scans and 40 guesses with the bonds half made, and refined the lowest, which it also tried at 24 other places. Another learned potential climbed from 32 copies of the lowest tops. DFT tried 4 of the lowest paths, and a lower one may exist. Moves between sites and conformers are taken to be faster than the step. One calculator jumped between all these structures, which is the likely cause of any warning on its trajectory's energy.", "known_errors": ["Against 15 barriers of small molecules on Ru, Rh, Ir and NiAl, derived from measurements (three are those of functionals that match molecular beams, one of them RPBE), the mean absolute error was 0.41 eV (46% of the mean size) in rev-vdW-DF2, 0.50 (55%) in r²SCAN+rVV10, 0.35 (39%) in optB88-vdW and 0.16 (18%) in RPBE. On average rev-vdW-DF2 put the 7 from the gas 0.56 eV (77%) too low, the 5 splittings on the surface 0.29 eV (31%) too low and the 3 recombinations 0.28 eV (22%) too high. In rev-vdW-DF2, 29 differences between them of over 0.2 eV (0.87 on average) were 58% off, and 86% had the right sign. So rev-vdW-DF2 missed our pass mark (0.2 eV and 25%, with differences under 50% off and 85% right in sign). RPBE met it. Trends between faces are barely tested. No measured case had a halogen, a precursor or a large ligand, or was on Mo or a silicide.", "A random 162 steps were searched again on PET-MAD alone, about three times as hard and from another seed. In rev-vdW-DF2 its top was over 0.1 eV lower (about 14% of a typical barrier) in 24, and that much higher in 11. Only 10 of the lower ones were converged saddles that lead to the products, and those were at most 0.5 eV lower.", "As a test of the program alone, VASP made r²SCAN+rVV10 single points on the same structures for 1099 steps of smaller fragments without spin. Its barriers differed from our DFT code's by a mean 0.004 eV (0.6% of their mean size), and by at most 0.03."], "outcome": "The top is a saddle that was converged on DFT's forces, with a negative curvature along its mode. DFT relaxations from its two sides gave the structures before and after it. Those could stop at 0.05 eV/Å, so either may be a shelf and no true minimum.", "top_above_the_reactants_eV": {"rev-vdW-DF2": -0.01, "r²SCAN+rVV10": -0.05, "optB88-vdW": -0.02, "RPBE": 0.12, "range": "0.17 eV, of values near zero (0.04 eV without RPBE)"}, "reaction_energy_eV": {"rev-vdW-DF2": -1.69, "r²SCAN+rVV10": -2.01, "optB88-vdW": -1.66, "RPBE": -1.33, "range": "0.68 eV, 41% of their mean size (0.35 eV without RPBE)", "signs": "agree"}, "rates": {"about": "By transition-state theory, at kT/h over the highest in free energy of the top and the two sides, with no tunnelling, diffusion or count of equivalent paths. Where two fragments meet, a constant is per site, and is to be multiplied by both coverages. The adsorbate's atoms vibrate harmonically on a rigid slab, with imaginary modes and those under 50 cm⁻¹ raised to that, which understates the entropy of what is loosely bound.", "°C": [200, 300, 400], "forward": {"rev-vdW-DF2_zero_point_change_to_the_top_eV": 0.02, "rev-vdW-DF2_prefactor_over_the_top_at_300_°C_per_s": "2.1e+12", "log10_rate_constant_per_s": {"rev-vdW-DF2": [12.3, 12.3, 12.3], "r²SCAN+rVV10": [12.7, 12.6, 12.6], "optB88-vdW": [12.3, 12.3, 12.3], "RPBE": [10.9, 11.1, 11.3], "range": [1.8, 1.5, 1.3], "range_without_RPBE": [0.4, 0.3, 0.3]}}, "backward": {"rev-vdW-DF2_zero_point_change_to_the_top_eV": -0.1, "rev-vdW-DF2_prefactor_over_the_top_at_300_°C_per_s": "6.4e+13", "log10_rate_constant_per_s": {"rev-vdW-DF2": [-3.1, -0.1, 2.0], "r²SCAN+rVV10": [-6.1, -2.5, -0.1], "optB88-vdW": [-2.7, 0.2, 2.3], "RPBE": [-0.7, 1.9, 3.7], "range": [5.4, 4.4, 3.8], "range_without_RPBE": [3.4, 2.7, 2.4]}}}, "in_rev-vdW-DF2": {"apart": {"HCl*": "no bond to the slab", "O*": "O to 3 Cu", "Cl*": "Cl to 3 Cu", "OH*": "O to 3 Cu"}, "along_the_path": {"before": {"eV_against_the_top_on_the_structures_mesh": -0.05, "parting_Cl1–H2_Å": 1.3, "forming_H2–O3_Å": 4.41, "bonded": "O to 3 Cu"}, "top": {"eV_against_the_top_on_the_structures_mesh": 0.0, "parting_Cl1–H2_Å": 1.3, "forming_H2–O3_Å": 3.92, "bonded": "O to 3 Cu"}, "after": {"eV_against_the_top_on_the_structures_mesh": -1.73, "parting_Cl1–H2_Å": 3.75, "forming_H2–O3_Å": 0.97, "bonded": "Cl to 3 Cu; O to 3 Cu"}}, "at_the_top": {"bonds_to_the_slab_Å": {"O3–Cu(s)": [1.89, 1.89, 1.89]}, "own_bonds_Å": {"Cl1–H2": 1.3}, "bader_charge_e": -0.92, "bader_charges_e": {"Cl1": -0.26, "H2": 0.28, "O3": -0.95}, "work_function_eV": {"clean": 5.02, "with_it": 4.92}, "d_band_centre_of_the_bonded_atoms_when_clean_eV": -2.44, "largest_move_of_a_slab_atom_Å": 0.13, "wavenumbers_cm-1": "120i 33 43 66 224 374 377 436 2778", "structure_Å": "Cl1 0.00 0.00 2.80; H2 0.79 1.03 2.80; O3 -2.73 1.51 1.14; Cu(s) -2.76 -0.04 0.07; Cu(s) -4.09 2.29 0.09; Cu(s) -1.40 2.31 0.07"}}, "notes": ["In r²SCAN+rVV10 the top lies below the reactants or the products, so the barrier is only the rise to the higher of those."], "run_times": ["a search for a fragment's poses with the learned potential PET-MAD (66 atoms): 85 s on 16 vCPUs (AMD EPYC).", "a search for a step's saddles with the learned potential PET-MAD (67 atoms): 831 s on 16 vCPUs (AMD EPYC).", "rev-vdW-DF2 search for a saddle and its ends in our DFT code, with the learned potential PET-MAD choosing the steps, 2 runs (67 atoms): 469 to 1,189 s each on 16 vCPUs (AMD EPYC, Intel Xeon).", "rev-vdW-DF2 relaxation of a slab in our DFT code (64 atoms): 33 s on 16 vCPUs (AMD EPYC).", "rev-vdW-DF2 single point on a slab in our DFT code, with a search for lower electronic states, 3 runs (64 to 67 atoms): 61 to 369 s each on 16 vCPUs (AMD EPYC, Intel Xeon).", "r²SCAN+rVV10 single point on a slab in our DFT code, with a search for lower electronic states, 2 runs (64 to 67 atoms): 145 to 156 s each on 16 vCPUs (AMD EPYC).", "optB88-vdW single point on a slab in our DFT code, with a search for lower electronic states, 2 runs (64 to 67 atoms): 51 to 55 s each on 16 vCPUs (AMD EPYC).", "RPBE single point on a slab in our DFT code, with a search for lower electronic states, 2 runs (64 to 67 atoms): 42 to 67 s each on 16 vCPUs (AMD EPYC).", "searches for saddles and their ends with a learned potential, and not DFT (67 atoms): 36 s on one shared H100.", "rev-vdW-DF2 force constants of an adsorbate by finite differences in our DFT code (67 atoms): 649 s on 16 vCPUs (Intel Xeon)."]}